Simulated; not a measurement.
{"material": "amorphous TiZnO₃ on GaN", "family": "amorphous insulators on GaN and silicon carbide", "design": {"channel": "GaN", "host": "Ti", "guest": "Zn", "share": 0.5, "nitrogen": 0}, "what": "band alignment of amorphous TiZnO₃ on GaN(0001)", "method": "The line-up is the mean of 10 stacks in r²SCAN, and the insulator's edges are the median of 6 vibrating cells in dielectric-dependent PBE0. All were quenched with the learned potential PET-MAD. The channel's edges are HSE06's, with spin–orbit coupling. The code is our DFT code, but for the channel's lattice and spin–orbit shift and the permittivity, which are VASP's. The interfaces are abrupt, with no interlayer. A stack has a gap if r²SCAN gives it over 0.3 eV at its one k-point. The others are averaged in, and the barriers are unsound if they are the majority. The optical permittivity is from r²SCAN in VASP.", "check_against_measurements": {"summary": "Barriers for holes were compared with 18 photoemission values from three groups, mostly of simple oxides on GaN. A change of insulator within one group's values was 0.63 eV off, against 1.03 eV for predicting no change, but among the metal oxides alone it was hardly better than predicting no change. Barriers for electrons failed the same check (1.6 eV off, no better than no change), and oxynitrides, the interface's own dipole and the other properties are unchecked.", "properties": {"barrier for holes": {"bar": "missed, with an error in a change of 0.63 eV, where 0.5 was allowed and predicting no change gives 1.03", "least_change_taken_as_resolved": "0.65 eV"}}, "failed": {"barrier for electrons": "an error in a change of 1.63 eV, against a bar of 0.50 and 1.60 for predicting no change"}}, "known_limit": "Against 12 measured cases on GaN and SiC, ten of this method's conduction edges were within about 0.8 eV, as often high as low. MgO's was about 3 eV too low, and that of an oxide of Al and Ti 1.5 eV too high. So a change in the barrier for electrons between insulators was no better than predicting none.", "caveats": ["By our own rule, a cell is partly crystallised if its cations' strongest Bragg peak is over half a perfect crystal's. Glassy ones have 0.15 to 0.4 of it, and some lie between.", "The hybrid's gaps of these glasses can miss those of real films by about 2 eV either way. Silica's is 9.9 eV against a measured 8.9 (Afanas'ev and Stesmans, 2000), and MgO's barriers on GaN are 2.3 eV for holes and 0.1 for electrons, against a measured 1.2 and 2.8 (Supardan and colleagues, 2019)."], "against_photoemission": "This very pair wasn't compared. In the check's TiO₂ on GaN, the insulator's conduction edge over the channel's valence edge is 0.53 eV above one group's measured value, and the barrier for holes is 0.34 eV above one group's measured value. In the check's ZnO on GaN, the barrier for holes is 0.71 eV below one group's measured value. This design may miss by another amount.", "percent_of_stacks_with_a_gap": 100.0, "channel_gap_ev": 3.154, "values": {"electron_barrier_ev": 1.03, "hole_barrier_ev": 0.695, "insulator_gap_ev": 4.879, "density_g_cm3": 4.268, "optical_permittivity": 4.369}, "standard_errors_of_sampling": {"electron_barrier_ev": 0.055, "hole_barrier_ev": 0.088, "insulator_gap_ev": 0.107, "density_g_cm3": 0.062, "optical_permittivity": 0.079}, "partly_crystallised_but_counted_with_the_rest": {"stacks": "0 of 10", "cells_of_the_glass": "0 of 6"}, "definitions": "The barrier for holes is the channel's valence edge less the insulator's, and that for electrons is the insulator's conduction edge less the channel's. By our own rule, the glass's valence edge passes over one filled level for every 20 anions, which in oxides usually puts it 0.2 to 0.7 eV under the highest, and with nitrogen can put it further. Its conduction edge passes over up to as many empty levels that are spread over fewer than ten atoms.", "run_times": ["r²SCAN and HSE06 on the channel's crystal in our DFT code (4 atoms): 11 s on 16 vCPUs (Intel Xeon).", "melt, quench and vibrations of the glass with PET-MAD, 6 runs (115 atoms): 2,276 to 3,147 s each on 4 vCPUs (AMD EPYC).", "r²SCAN relaxation of the glass in our DFT code, 6 runs (115 atoms): 285 to 706 s each on 16 vCPUs (AMD EPYC, Intel Xeon).", "levels of the glass in our DFT code, once with HSE06 and twice with dielectric-dependent PBE0, 6 runs (115 atoms): 351 to 687 s each on 16 vCPUs (AMD EPYC, Intel Xeon).", "melt and quench of the insulator on the channel with PET-MAD, 10 runs (297 atoms): 748 to 1,887 s each on 16 vCPUs (AMD EPYC, Intel Xeon).", "r²SCAN relaxation of the stack in our DFT code, 10 runs (387 atoms): 408 to 1,286 s each on 16 vCPUs (Intel Xeon)."]}